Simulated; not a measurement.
{"material": "amorphous Ge₃₆P₁₃Te₅₁", "family": "selector and phase-change alloys", "design": {"base": "Te", "second": "Ge", "second_percent": 36, "third": "P", "third_percent": 13, "fourth": null, "fourth_percent": 0}, "nominal_atomic_percent": {"Ge": 36.0, "P": 13.0, "Te": 51.0}, "method": "One cell of this glass, which learned potentials quenched from the melt and DFT then relaxed. One cell's values scatter about the glass's. The melts were cooled under a load, which was chosen to bring six trial glasses near their measured densities. So fast a quench leaves more disorder than a real glass has, and the composition may really crystallise or unmix. VASP then calculated the cells in r²SCAN+rVV10 at one k-point, without spin. A cell counts as relaxed if no force is over 0.15 eV/Å. A learned potential proposes how the ions follow a strain or a field, and directions in which it slides are pinned. That can leave one cell's modulus a fifth too high. The moduli are Voigt's averages, an upper bound. Neighbours are counted within 0.4 Å of the sum of their covalent radii but not across four-membered rings, and their means are over the atoms. The mean bond length averages each kind of bond's median. The formation energy is from the elements' crystals and molecules, whose runs had their own cutoff and k-meshes, with no correction. The electrons' responses are plain r²SCAN's. The spectrum is of independent electrons on a finer mesh, with the empty bands raised by HSE06's shift. Tauc's line is fitted where α is 100,000 to 400,000 per cm. The index is at 1550 nm, from that spectrum alone. The index leaves out the defects' absorption, below the Tauc gap or under 0.25 eV in r²SCAN. A nearly gapless cell's index can be a fifth from the others'.", "check_against_measurements": {"summary": "Against measurements on chalcogenide films and glasses, this method's mean error, and its root-mean-square error in a change, were: density 3% low and 4% (32 cases, and 1 with no value); Young's modulus 14% low and 20% (32 cases); index 7% high and 11% (18 cases); dielectric constant κ 4% high and 24% (8 cases, and 2 with no value); Tauc gap 22% low and 29% (27 cases). Over amorphous materials of all sorts, they were 1% high and 2% for 50 bond lengths, and 1% high and 13% for 53 coordination numbers. Between like materials the Tauc gap did no better than predicting no change. There were too few cases to judge dielectric constant κ. No formation energy or thermal conductivity was compared.", "properties": {"density": {"bar": "met", "least_change_taken_as_resolved": "10%"}, "Young's modulus": {"bar": "missed, with an error in a change of 20%, against a bar of 13% and 44% for predicting no change", "least_change_taken_as_resolved": "22%"}, "refractive index": {"bar": "missed, with an error in a change of 11%, against a bar of 3.5% and 22% for predicting no change", "least_change_taken_as_resolved": "13%"}, "mean bond length": {"bar": "missed, with an error in a change of 2.7% among films, against a bar of 2% and 22% for predicting no change", "least_change_taken_as_resolved": "4%"}, "mean coordination number": {"bar": "missed, with an error in a change of 13% (15% among films), against a bar of 10% and 69% for predicting no change", "least_change_taken_as_resolved": "17%"}}, "failed": {"Tauc gap, between like materials": "an error in a change of 29%, against a bar of 9% and 24% for predicting no change"}}, "atoms_in_the_cell": {"Ge": 35, "P": 12, "Te": 49}, "density_g_per_cm3": 5.329, "youngs_modulus_gpa": 30.806, "mean_coordination": 2.812, "mean_bond_length_angstrom": 2.677, "formation_energy_ev_per_atom": 0.076, "refractive_index": 4.578, "bulk_modulus_gpa": 21.714, "shear_modulus_gpa": 12.19, "hse06_gap_between_levels_at_gamma_ev": 0.32, "failures": ["It gave no response to a field. Its gap in r²SCAN is under 0.25 eV, which is too narrow for a finite field."], "structure_from_the_learned_potential": {"cubic_cell_side_angstrom": 14.177, "positions_angstrom": {"Ge": [[8.405, 13.609, 11.311], [9.132, 3.682, 9.875], [5.925, 13.179, 3.761], [11.303, 10.628, 10.481], [11.046, 9.284, 0.365], [4.341, 5.551, 0.49], [1.478, 8.046, 10.945], [0.747, 2.37, 5.255], [3.317, 9.295, 4.532], [12.37, 13.192, 11.479], [7.674, 10.66, 9.541], [4.154, 5.758, 9.32], [8.389, 5.264, 6.536], [10.313, 7.6, 8.595], [0.895, 11.632, 6.547], [6.623, 2.497, 12.067], [12.998, 5.701, 14.167], [0.922, 7.606, 2.301], [12.307, 13.482, 4.734], [11.148, 3.991, 4.341], [11.793, 8.363, 3.625], [4.284, 4.639, 5.63], [4.482, 9.908, 8.71], [4.572, 12.602, 1.712], [6.656, 11.5, 5.707], [9.702, 1.87, 14.008], [9.362, 13.788, 5.276], [1.049, 7.332, 7.206], [7.475, 2.985, 3.665], [8.438, 10.67, 2.62], [3.783, 2.036, 2.373], [12.021, 3.355, 7.893], [5.406, 9.125, 1.118], [0.43, 1.887, 13.24], [1.862, 3.942, 11.953]], "P": [[1.522, 13.478, 8.212], [0.186, 0.95, 7.62], [2.812, 9.912, 13.147], [14.166, 0.643, 11.066], [2.966, 2.204, 7.592], [3.273, 0.641, 10.387], [3.39, 7.925, 12.257], [2.234, 2.528, 9.7], [3.043, 9.03, 1.004], [1.57, 13.405, 10.483], [0.062, 2.16, 9.467], [3.614, 0.143, 8.205]], "Te": [[3.122, 0.296, 0.565], [12.324, 3.377, 13.166], [12.988, 10.109, 1.845], [3.675, 11.343, 6.237], [12.401, 9.241, 8.386], [6.213, 9.34, 3.58], [6.974, 1.233, 9.83], [1.673, 3.61, 2.637], [8.948, 9.146, 11.302], [6.637, 5.57, 4.646], [12.687, 1.785, 3.674], [10.158, 7.032, 5.959], [8.159, 0.094, 2.853], [9.467, 3.931, 2.131], [0.289, 9.453, 12.787], [11.561, 7.427, 12.749], [7.143, 13.874, 6.877], [9.645, 12.231, 8.938], [6.524, 7.083, 0.067], [3.027, 5.968, 3.19], [12.83, 5.941, 2.637], [5.936, 11.355, 14.066], [4.57, 4.28, 12.043], [2.496, 11.044, 2.394], [12.265, 13.835, 7.51], [10.828, 13.484, 1.073], [9.377, 11.025, 5.15], [11.417, 5.316, 9.658], [1.364, 6.02, 13.831], [7.45, 5.658, 8.93], [0.885, 13.345, 4.52], [4.612, 1.101, 4.66], [8.506, 4.267, 12.487], [7.121, 0.576, 13.729], [9.472, 8.157, 2.099], [5.298, 8.102, 10.689], [0.57, 8.868, 4.918], [9.537, 2.891, 6.422], [5.8, 3.397, 1.453], [5.486, 11.928, 10.173], [3.775, 7.033, 6.817], [13.739, 4.669, 6.275], [6.915, 9.163, 7.556], [5.172, 3.402, 7.94], [9.779, 11.342, 13.392], [1.731, 9.622, 8.901], [10.59, 1.012, 11.353], [13.357, 13.405, 14.007], [1.219, 5.673, 9.898]]}}, "structure_relaxed_by_dft": {"cubic_cell_side_angstrom": 14.188, "positions_angstrom": {"Ge": [[8.404, 13.665, 11.307], [9.282, 3.852, 9.818], [5.767, 12.955, 3.973], [11.366, 10.521, 10.81], [11.076, 9.309, 0.406], [4.353, 5.494, 0.618], [1.418, 8.098, 10.949], [0.643, 2.421, 5.133], [3.175, 9.312, 4.492], [12.478, 13.154, 11.458], [7.708, 10.622, 9.768], [4.179, 5.708, 9.312], [8.357, 5.259, 6.515], [10.322, 7.798, 8.452], [0.974, 11.717, 6.527], [6.625, 2.609, 11.884], [12.993, 5.651, 14.179], [0.757, 7.709, 2.481], [12.357, 13.516, 4.679], [11.062, 4.091, 4.324], [11.64, 8.375, 3.649], [4.217, 4.622, 5.584], [4.474, 9.869, 8.685], [4.53, 12.575, 1.772], [7.087, 11.387, 5.856], [9.711, 2.026, 13.922], [9.509, 13.791, 5.099], [1.048, 7.324, 7.218], [7.428, 2.824, 3.69], [8.367, 10.639, 2.485], [3.705, 1.965, 2.444], [12.137, 3.517, 7.817], [5.349, 9.081, 1.169], [0.413, 1.821, 13.338], [1.756, 3.955, 12.002]], "P": [[1.569, 13.481, 8.322], [0.21, 0.893, 7.684], [2.854, 9.976, 13.165], [0.102, 0.613, 11.144], [2.937, 2.165, 7.512], [3.366, 0.823, 10.4], [3.345, 7.99, 12.246], [2.215, 2.61, 9.625], [2.994, 8.987, 0.972], [1.766, 13.495, 10.615], [0.051, 2.11, 9.506], [3.645, 0.174, 8.224]], "Te": [[3.085, 0.261, 0.567], [12.333, 3.404, 12.963], [12.921, 10.178, 2.007], [3.67, 11.363, 6.158], [12.455, 9.452, 8.415], [6.122, 9.42, 3.646], [7.123, 1.294, 9.649], [1.558, 3.559, 2.617], [8.843, 9.025, 11.52], [6.626, 5.444, 4.563], [12.572, 1.873, 3.619], [10.171, 6.985, 5.847], [8.005, 13.996, 2.81], [9.413, 3.82, 2.092], [0.331, 9.595, 12.825], [11.66, 7.483, 12.76], [7.474, 13.726, 7.011], [9.819, 11.96, 9.063], [6.493, 7.031, 0.111], [2.845, 5.946, 3.308], [12.794, 5.941, 2.641], [6.013, 11.324, 0.014], [4.515, 4.283, 12.168], [2.421, 10.997, 2.351], [12.267, 13.845, 7.49], [10.792, 13.538, 1.107], [9.608, 10.966, 4.985], [11.53, 5.545, 9.511], [1.355, 5.974, 13.849], [7.518, 5.759, 8.947], [0.929, 13.495, 4.492], [4.606, 1.1, 4.729], [8.558, 4.359, 12.455], [7.145, 0.649, 13.534], [9.443, 8.062, 2.021], [5.223, 8.035, 10.671], [0.401, 8.957, 5.011], [9.566, 2.892, 6.407], [5.759, 3.267, 1.497], [5.464, 11.903, 10.223], [3.819, 7.056, 6.849], [13.766, 4.817, 6.092], [7.027, 9.236, 7.595], [5.159, 3.276, 7.867], [9.774, 11.424, 13.484], [1.628, 9.66, 8.863], [10.693, 0.942, 11.277], [13.35, 13.424, 14.057], [1.269, 5.691, 9.87]]}}, "run_times": ["melt and quench on a learned NEP in LAMMPS, and an anneal on PET-MAD-S 1.6, 6 runs (96 to 104 atoms): 1,350 to 1,699 s each on 4 vCPUs (AMD EPYC).", "r²SCAN+rVV10 relaxation in VASP, 6 runs (96 to 104 atoms): 512 to 1,318 s each on 16 vCPUs (AMD EPYC).", "a step, with no result, 4 runs: 105 to 9,577 s each on 16 vCPUs (AMD EPYC, Intel Xeon).", "r²SCAN+rVV10 elastic constants in VASP, 6 runs (96 to 104 atoms): 789 to 1,771 s each on 16 vCPUs (AMD EPYC).", "HSE06 levels in VASP, 4 runs (96 to 104 atoms): 144 to 223 s each on 16 vCPUs (AMD EPYC).", "r²SCAN optical spectrum in VASP, 4 runs (96 to 104 atoms): 559 to 670 s each on 16 vCPUs (AMD EPYC)."]}